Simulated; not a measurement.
{"formula": "La2OSe2", "space_group": "Cmc2_1", "property": "electric field gradients and quadrupole couplings", "method": {"name": "r²SCAN+rVV10", "program": "dft", "known_error": "In our tests on 74 crystals, 83 quadrupole couplings of various elements lay typically 10% from the measured ones, and within 25% four times in five, though small ones can be far off."}, "notes": ["The gradients are for atoms at rest. Vzz is the tensor's principal value of largest size. A coupling is the size of eQVzz/h, for the isotope's tabulated quadrupole moment Q (Stone, IAEA, INDC(NDS)-0833, 2021). A site's number counts its element's sites in the structure's order.", "The remaining notes are on the crystal's structure and ground state.", "The gap in r²SCAN+rVV10 is typically 20 to 30% too narrow, by our tests."], "caution": "Some of these results are doubtful; see the notes after them.", "values": {"sites": {"La1": {"Vzz_1e21_V_per_m2": -10.1, "asymmetry": 0.61, "Vzz_axis": "towards a neighbouring O", "isotope": "139La", "quadrupole_coupling_size_MHz": 50.1, "highest_NQR_line_MHz": 10.3}, "La2": {"Vzz_1e21_V_per_m2": -18.8, "asymmetry": 0.15, "Vzz_axis": "along a", "isotope": "139La", "quadrupole_coupling_size_MHz": 93.4, "highest_NQR_line_MHz": 20.0}, "O": {"Vzz_1e21_V_per_m2": 2.45, "asymmetry": 0.29, "isotope": "17O", "quadrupole_coupling_size_MHz": 1.52, "highest_NQR_line_MHz": 0.448}, "Se1": {"Vzz_1e21_V_per_m2": -4.25, "asymmetry": 0.25}, "Se2": {"Vzz_1e21_V_per_m2": 3.33, "asymmetry": 0.82}}}, "structure": {"cell": {"a": 4.17, "b": 15.932, "c": 7.523}, "sites": [["La", "4a", 0, 0.0586, 0], ["La", "4a", 0, 0.3421, 0.1132], ["O", "4a", 0, 0.0971, 0.6847], ["Se", "4a", 0, 0.2942, 0.4958], ["Se", "4a", 0, 0.4592, 0.8044]], "relaxed_in": "r²SCAN+rVV10", "starting_structure": "a calculated one from the Alexandria database"}, "ground_state": {"method": "r²SCAN+rVV10", "program": "dft", "energy_above_hull_meV_per_atom": 47, "magnetic_order": "none"}, "notes_on_the_results": {"notes": ["Where the asymmetry is near 1, Vzz's sign and axis say little.", "The remaining notes are on the crystal's structure and ground state.", "Another structure of this formula, one from the Materials Project in space group P2_1/c, lies 47 meV per atom below the crystal."]}, "run_times": {"this_property": ["r²SCAN+rVV10 single point with electric field gradients (10 atoms, 160 k-points): 25 s on 4 vCPUs (AMD EPYC)."]}}